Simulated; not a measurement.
{"formula": "TiO(SO4)", "space_group": "C2/c", "property": "Seebeck coefficient against doping and temperature", "of": {"carriers": "electrons"}, "method": {"name": "Boltzmann equation at a constant relaxation time, on r²SCAN's bands with spin–orbit coupling", "program": "The DFT code and BoltzTraP2 26.3.1", "known_error": "In our only tests with gaps over 1 eV in r²SCAN, on three oxides and TiCoSb, whose gaps reach 2.2 eV, it fell short of all 14 measured coefficients, typically by a third. Our checks add no k-points between the lines that a note describes, so a value can occasionally be off by several times what they show, above all where many bands cross near an edge, as in a supercell."}, "notes": ["Each mass is that of one parabolic band with as many electrons and the same conductivity or Seebeck coefficient.", "While one sign of carrier conducts, the coefficient depends on how the relaxation time changes with energy, and not on its length. The second set of values has scattering in proportion to the density of states, which in doped crystals missed measurements by more, nearly always falling short, and sometimes had the wrong sign.", "Doping only moves the Fermi level in the static crystal's bands, which is crude at 10²¹ per cm³. Phonon drag and polarons are left out, and whether the crystal can be so doped or so heated isn't calculated.", "The remaining notes are on the crystal's structure and ground state.", "In a wide-gap oxide of Ti, V, Nb, Ta, Mo or W, the gap in r²SCAN is typically 0 to 15% below the measured edge of absorption, by our tests."], "caution": "Some of these results are doubtful; see the notes after them.", "structure": {"cell": {"a": 5.145, "b": 13.783, "c": 9.489, "beta": 89.94}, "sites": [["Ti", "4c", 0.25, 0.25, 0], ["Ti", "4e", 0, 0.0887, 0.25], ["S", "8f", 0.2499, 0.3919, 0.4331], ["O", "8f", 0.0092, 0.3481, 0.0851], ["O", "8f", 0.0515, 0.1851, 0.5912], ["O", "8f", 0.201, 0.1709, 0.1566], ["O", "8f", 0.2219, 0.0313, 0.6698], ["O", "8f", 0.2268, 0.0699, 0.4216]], "relaxed_in": "r²SCAN", "starting_structure": "a calculated one from the Materials Project"}, "values": {"net_doping_per_cm3": [1e+18, 1e+19, 1e+20, 1e+21], "seebeck_coefficient_microvolt_per_K": {"300 K": [-747, -548, -350, -153], "600 K": [-796, -598, -399, -199], "900 K": [-823, -625, -426, -227]}, "seebeck_coefficient_with_scattering_by_density_of_states_microvolt_per_K": {"300 K": [-709, -511, -319, -150], "600 K": [-782, -583, -385, -188], "900 K": [-813, -615, -416, -217]}, "seebeck_coefficient_by_axis_microvolt_per_K": {"best conducting": {"300 K": [-749, -550, -352, -150], "600 K": [-786, -587, -388, -186], "900 K": [-808, -610, -411, -210]}, "second": {"300 K": [-733, -535, -343, -208], "600 K": [-891, -693, -495, -300], "900 K": [-906, -708, -509, -306]}, "third": {"300 K": [-688, -490, -298, -151], "600 K": [-818, -620, -423, -237], "900 K": [-861, -662, -464, -268]}}, "conductivity_over_relaxation_time_1e18_per_ohm_m_s": {"300 K": [0.0072, 0.072, 0.71, 6.8], "600 K": [0.0061, 0.061, 0.61, 5.8], "900 K": [0.005, 0.05, 0.5, 4.8]}, "conductivity_over_relaxation_time_by_axis_1e18_per_ohm_m_s": {"best conducting": {"300 K": [0.02, 0.2, 2.0, 19], "600 K": [0.016, 0.16, 1.6, 15], "900 K": [0.013, 0.13, 1.3, 12]}, "second": {"300 K": [0.0013, 0.013, 0.13, 1.0], "600 K": [0.0017, 0.017, 0.17, 1.9], "900 K": [0.0022, 0.022, 0.22, 2.3]}, "third": {"300 K": [0.00042, 0.0041, 0.039, 0.27], "600 K": [0.00032, 0.0032, 0.031, 0.3], "900 K": [0.0003, 0.003, 0.03, 0.3]}}, "fermi_level_above_the_conduction_band_bottom_eV": {"300 K": [-0.16, -0.1, -0.04, 0.04], "600 K": [-0.37, -0.25, -0.13, 0.0], "900 K": [-0.6, -0.42, -0.24, -0.05]}, "conductivity_mass_in_electron_masses": {"300 K": [3.9, 3.9, 3.9, 4.2], "600 K": [4.6, 4.6, 4.7, 4.9], "900 K": [5.6, 5.6, 5.6, 5.9]}, "seebeck_mass_in_electron_masses": {"300 K": [7.1, 7.1, 7.1, 6.3], "600 K": [5.2, 5.2, 5.2, 4.8], "900 K": [4.3, 4.3, 4.3, 4.0]}, "highest_power_factor_over_relaxation_time_1e10_W_per_m_K2_s": {"300 K": 16, "600 K": 23, "900 K": 25}, "doping_at_that_power_factor_per_cm3": {"300 K": 7e+20, "600 K": 1e+21, "900 K": 1e+21}, "seebeck_coefficient_at_that_power_factor_microvolt_per_K": {"300 K": -179, "600 K": -199, "900 K": -227}, "gap_of_these_bands_eV": 3.08}, "ground_state": {"method": "r²SCAN", "program": "dft", "energy_above_hull_meV_per_atom": 0, "magnetic_order": "none"}, "notes_on_the_results": {"notes": ["The bands have a gap of 3.08 eV, against a gap of 3.08 eV without spin–orbit coupling.", "Within 0.3 eV of their bottom, the conduction bands have minima at the zone-boundary point k = (0, 1, 0) (one valley), at Γ (one valley, 0.03 eV higher) and at the zone-boundary point k = (0, 1, 0) (one valley, 0.11 eV higher). Here k is in the reciprocal axes of the conventional cell. Valleys with a barrier of under 15 meV between them count as one. Where two bands cross, the interpolation can make the crossing look like a valley.", "The sums count the calculated bands' states within 1.2 eV of the band edges, with BoltzTraP2's limit on the Fermi function's argument (fd._FD_XMAX) set to 60. For the second set, our script finds the mean squared velocity at each energy in bins of 0.005 meV, on up to eight randomly shifted k-meshes.", "BoltzTraP2 interpolated the bands from 808 k-points that symmetry leaves distinct, and misses further points near the edges by about 1 meV. The crystal's lattice planes lie up to 9.5 Å apart, so each k-point near a band edge was put on a line of 16 across the zone, at right angles to those planes. As a check, the sums were repeated with lines of half as many, and with a Fourier series that is smoother from one line to the next, each time with other random shifts. That changes the given tables of Seebeck coefficients and conductivities by 1% or less, with a coefficient's size taken as at least 86 μV/K and at most 500.", "The values without an axis are for grains of all orientations side by side. In so low a symmetry the axes are the conductivity's principal ones, which are found anew at each doping and temperature. It can conduct under 5% as well along the third as it does at best, so the coefficient there is of little use.", "The highest power factor is sought among the dopings of 10¹⁷ to 10²¹ per cm³ that give the coefficient the carriers' own sign, and leave the Fermi level within 0.5 eV of the gap. At 600 and 900 K it is still rising at one of those limits."]}, "run_times": {"this_property": ["r²SCAN+SOC single point with band energies, 2 runs (28 atoms, 45 k-points): 29 s (bands at 38 k-points) and 78 s (bands at 144 k-points) on 16 vCPUs (AMD EPYC).", "r²SCAN+SOC single point with band energies, 4 runs (28 atoms, 45 k-points, bands at 166 k-points): 2.5 to 5.0 min each on 16 vCPUs (Intel Xeon), summing to 14 min.", "BoltzTraP2, band interpolation and Boltzmann transport, 3 runs (28 atoms, 24 bands): from 21 s to 33 s (both of those: 808 irreducible k-points) on 4 vCPUs (Intel Xeon), summing to 76 s.", "BoltzTraP2, band interpolation and search for valleys (28 atoms, 24 bands, 150 irreducible k-points): 2 s on 4 vCPUs (Intel Xeon).", "Together these used 4.4 vCPU-hours."]}}